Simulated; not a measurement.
{"formula": "C6H8BrNO", "space_group": "P2_1/c", "property": "relaxed structure and formation energy", "method": {"name": "r²SCAN+rVV10", "program": "dft", "known_error": "On molecular and organic crystals with hydrogen in our tests, none with a Hubbard U, it put 14 formation energies 0.1 eV per atom below their measured enthalpies, and made volumes 5% too small, on average. Its competing phases and elements may have used any of our builds. Put on one zero, their energies agreed within 0.13 meV per atom in nine of ten, but about one magnetic run in fifty ended in another state."}, "notes": ["The hull is built from a list of measured and predicted phases of these elements, in the same method. Most of those were relaxed by a learned potential and then loosely by DFT, which in a few left the potential's cell as it was.", "The formation energy leaves out zero-point energy, which matters with so much hydrogen, and in our tests those of compounds rich in N–H bonds lay 0.06 to 0.19 eV per atom below their measured enthalpies.", "The cohesive energy is relative to free atoms, and not to free molecules.", "An organic compound can lie far above the hull and still keep, since its bonds change only over high barriers.", "The groups are judged by their atoms' distances, and leave out bonds to metals.", "A label such as C1 counts that element's sites, in the structure's order.", "The formation energy is relative to graphite, H₂ molecules, O₂ molecules, N₂ molecules and solid Br₂.", "Our list of phases has no other structure of this formula, so none was compared.", "In a crystal of molecules, the gap in r²SCAN+rVV10 was typically 35 to 45% narrower than by G₀W₀ in our tests."], "structure": {"cell": {"a": 7.408, "b": 6.158, "c": 16.823, "beta": 111.46}, "sites": [["C", "4e", 0.1725, 0.1152, 0.2106], ["C", "4e", 0.1715, 0.1114, 0.2931], ["C", "4e", 0.2451, 0.2019, 0.6847], ["C", "4e", 0.2413, 0.2135, 0.8477], ["C", "4e", 0.3159, 0.0243, 0.7374], ["C", "4e", 0.3122, 0.0311, 0.8196], ["H", "4e", 0.119, 0.5204, 0.6674], ["H", "4e", 0.1171, 0.5304, 0.8152], ["H", "4e", 0.1237, 0.2291, 0.0564], ["H", "4e", 0.2406, 0.2162, 0.912], ["H", "4e", 0.2495, 0.0389, 0.5769], ["H", "4e", 0.3701, 0.2225, 0.0975], ["H", "4e", 0.3693, 0.6186, 0.2153], ["H", "4e", 0.3339, 0.6472, 0.4183], ["O", "4e", 0.3794, 0.646, 0.3699], ["N", "4e", 0.2477, 0.1974, 0.5985], ["Br", "4e", 0.2169, 0.7108, 0.5182]], "relaxed_in": "r²SCAN+rVV10", "before_relaxation": {"source": "a measured one from the Crystallography Open Database", "space_group": "P2_1/c", "cell": {"a": 7.666, "b": 6.148, "c": 16.763, "beta": 110.59}, "sites": [["C", "4e", 0.173, 0.1087, 0.2155], ["C", "4e", 0.1754, 0.1099, 0.2979], ["C", "4e", 0.2454, 0.214, 0.6877], ["C", "4e", 0.2484, 0.2159, 0.8517], ["C", "4e", 0.3178, 0.0363, 0.7388], ["C", "4e", 0.3181, 0.0387, 0.8217], ["H", "4e", 0.1239, 0.5086, 0.6796], ["H", "4e", 0.1272, 0.5084, 0.8179], ["H", "4e", 0.143, 0.234, 0.067], ["H", "4e", 0.2504, 0.218, 0.9075], ["H", "4e", 0.2518, 0.081, 0.5828], ["H", "4e", 0.339, 0.213, 0.099], ["H", "4e", 0.3653, 0.5819, 0.2184], ["H", "4e", 0.384, 0.6222, 0.4183], ["O", "4e", 0.3897, 0.6397, 0.3708], ["N", "4e", 0.2425, 0.214, 0.5996], ["Br", "4e", 0.2117, 0.7273, 0.5157]]}}, "values": {"formation_energy_eV_per_atom": -0.273, "energy_above_hull_meV_per_atom": 165, "cohesive_energy_eV_per_atom": 4.63, "band_gap_eV": 3.97, "gap_is_direct": false, "least_direct_gap_eV": 4.15, "density_g_per_cm3": 1.77, "volume_Å3_per_atom": 10.5, "magnetic_order": "none", "covalent_groups_of_non_metals_per_formula_unit": {"C6H8NO": 1}, "dimensions_of_bonding": 0, "is_polar": false, "nearest_neighbours_Å": {"H–O": 0.99, "H–N": 1.04, "C–H": 1.08, "C–O": 1.36, "C–C": 1.38, "H–Br": 2.19}, "neighbours": {"C1, C2, C4 and C5": "1 H at 1.08 Å and 2 C at 1.38 to 1.39 Å (C–C–C 118 to 121°)", "C3": "2 C at 1.38 and 1.39 Å and 1 N at 1.46 Å", "C6": "1 O at 1.36 Å and 2 C at 1.39 Å", "H1, H2, H4 and H7": "1 C at 1.08 Å", "H3": "1 N at 1.04 Å, facing 1 Br at 2.37 Å (N–H···Br 152°)", "H5": "1 N at 1.04 Å, facing 1 Br at 2.22 Å (N–H···Br 173°)", "H6": "1 N at 1.04 Å, facing 1 O at 1.79 Å (N–H···O 159°)", "H8": "1 O at 0.99 Å, facing 1 Br at 2.19 Å (O–H···Br 170°)", "O": "1 H at 0.99 Å and 1 C at 1.36 Å", "N": "3 H at 1.04 Å and 1 C at 1.46 Å", "Br": "2 H at 2.19 and 2.22 Å (120° apart)"}, "lowest_mixture_of_other_formulas": [{"formula": "NH4Br", "space_group": "P-43m", "share_of_atoms": 0.353, "formation_energy_eV_per_atom": -0.6, "structure_is_from": "the Materials Project"}, {"formula": "C", "share_of_atoms": 0.324}, {"formula": "H2O", "space_group": "R-3", "share_of_atoms": 0.176, "formation_energy_eV_per_atom": -1.067, "structure_is_from": "the Materials Project"}, {"formula": "CH4", "space_group": "I-43m", "share_of_atoms": 0.147, "formation_energy_eV_per_atom": -0.258, "structure_is_from": "the Materials Project"}], "energy_above_that_mixture_meV_per_atom": 165}, "measured": ["Measured at 295 K: a = 7.666 Å, b = 6.148 Å, c = 16.763 Å and β = 110.59° (Cinčić and Kaitner, Acta Crystallographica E, 2007; COD 2215250). The relaxed volume is 3.4% smaller. In the measured cell, the relaxed fractional coordinates put every atom but H within 0.12 Å of its measured place, and every H within 0.42 Å. A measured place of H is often rough, above all where it was found with X-rays, which hardly see H and put it too near the atom that it is bonded to.", "Measured: volume 10.88 Å³/atom (295 K, diffraction)."], "notes_on_the_results": {"notes": ["DFT reaches this structure both by itself and after a learned potential has taken the relaxation's first steps. No distortion of lower symmetry was looked for, except any that an order of spins or orbitals brings, so the crystal may be unstable against one.", "The strongest bonds, judged by their lengths, form separate C₆H₈ON groups and single Br atoms, and the shortest contact between those is H–O at 1.79 Å. That joins two of one kind of part, and not parts of different kinds. Between atoms other than H it is O–N at 2.79 Å.", "The relaxed crystal is itself among the listed phases, and the Materials Project or the COD lists a sample in its space group.", "No moments survive from a start with parallel spins.", "The band gap is indirect, from Γ to a point near k = (0.5, 0.33, 0). The least direct gap lies at a point near k = (0.42, 0.33, 0.08). Here k is in the reciprocal axes of the conventional cell."]}, "run_times": {"relaxation_and_ground_state": ["The learned potential PET-MAD, first guess at the structure, which DFT may not use (68 atoms): 26 s on 4 vCPUs (Intel Xeon).", "r²SCAN+rVV10 single point, 2 runs (68 atoms, 12 k-points, spin-polarised): 14 s each on 16 vCPUs.", "r²SCAN+rVV10 relaxation, 4 runs (68 atoms): from 10 s (8 k-points, 4 steps) to 34 s (12 k-points, 13 steps) on 16 vCPUs, summing to 87 s.", "r²SCAN+rVV10 single point with band energies, 3 runs (68 atoms, 18 k-points): from 10 s (bands at 9 k-points) to 20 s (bands at 45 k-points) on 16 vCPUs (AMD EPYC), summing to 41 s.", "Together these used 43 vCPU-minutes."]}}